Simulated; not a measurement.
{"material": "amorphous Hf₅₈Mg₄₂ oxide", "family": "amorphous high-κ oxides", "design": {"base": "Hf", "second": "Mg", "second_percent": 42, "third": null, "third_percent": 0, "fourth": null, "fourth_percent": 0, "nitrogen": 0}, "nominal_atomic_percent": {"Hf": 22.48, "Mg": 16.28, "O": 61.24}, "method": "One cell of this glass, which learned potentials quenched from the melt and DFT then relaxed. One cell's values scatter about the glass's. Springs kept the hot anions from pairing. So fast a quench leaves more disorder than a real glass has, and the composition may really crystallise or unmix. VASP then calculated the cells in r²SCAN+rVV10 at one k-point, without spin. A cell counts as relaxed if no force is over 0.15 eV/Å. A learned potential proposes how the ions follow a strain or a field, and directions in which it slides are pinned. That can leave one cell's modulus a fifth too high. The moduli are Voigt's averages, an upper bound. Neighbours are counted within 1.32 times the cation's usual distance to its three nearest anions, and their means are over the cations. The mean bond length averages each kind of bond's median. The formation energy is from the elements' crystals and molecules, whose runs had their own cutoff and k-meshes, with no correction. The electrons' responses are plain r²SCAN's. The spectrum is of independent electrons on a finer mesh, with the empty bands raised by HSE06's shift. Tauc's line is fitted where α is 30,000 to 200,000 per cm, and no gap is given where it ends well below the cells' lowest transitions. The index is at 633 nm, from ε∞ in a finite field, with that spectrum's dispersion.", "check_against_measurements": {"summary": "Against measurements on dense films and bulk glasses of oxides and oxynitrides, this method's mean error, and its root-mean-square error in a change, were: density 1% low and 5% (45 cases); Young's modulus 18% low and 21% (29 cases); index 1% high and 3% (34 cases); dielectric constant κ 3% low and 37% (76 cases); Tauc gap 13% low and 23% (31 cases, and 1 with no value). Over amorphous materials of all sorts, they were 1% high and 2% for 50 bond lengths, and 1% high and 13% for 53 coordination numbers. No formation energy or thermal conductivity was compared.", "properties": {"density": {"bar": "met", "least_change_taken_as_resolved": "12%"}, "Young's modulus": {"bar": "missed, with an error in a change of 21% (23% among films), against a bar of 11% and 64% for predicting no change", "least_change_taken_as_resolved": "26%"}, "refractive index": {"bar": "missed, with an error in a change of 4.1% among films, against a bar of 3.5% and 19% for predicting no change", "least_change_taken_as_resolved": "7%"}, "dielectric constant κ": {"bar": "missed, with an error in a change of 37% (45% among films), against a bar of 15% and 90% for predicting no change", "least_change_taken_as_resolved": "57%"}, "Tauc gap": {"bar": "missed, with an error in a change of 23%, against a bar of 9% and 39% for predicting no change", "least_change_taken_as_resolved": "26%"}, "mean bond length": {"bar": "missed, with an error in a change of 2.7% among films, against a bar of 2% and 22% for predicting no change", "least_change_taken_as_resolved": "4%"}, "mean coordination number": {"bar": "missed, with an error in a change of 13% (15% among films), against a bar of 10% and 69% for predicting no change", "least_change_taken_as_resolved": "17%"}}}, "atoms_in_the_cell": {"Hf": 22, "Mg": 16, "O": 60}, "density_g_per_cm3": 7.734, "youngs_modulus_gpa": 151.352, "mean_coordination": 5.868, "mean_bond_length_angstrom": 2.089, "formation_energy_ev_per_atom": -3.474, "bulk_modulus_gpa": 136.201, "shear_modulus_gpa": 57.557, "failures": [], "structure_from_the_learned_potential": {"cubic_cell_side_angstrom": 10.437, "positions_angstrom": {"Hf": [[6.541, 3.712, 1.618], [10.396, 2.245, 10.083], [1.812, 9.343, 4.568], [6.116, 2.204, 6.517], [7.307, 6.916, 2.769], [1.77, 6.604, 2.26], [10.099, 4.325, 7.308], [2.37, 6.173, 6.582], [7.003, 5.383, 6.748], [9.65, 9.202, 2.661], [9.931, 7.708, 7.704], [3.181, 3.253, 1.022], [7.932, 10.315, 7.919], [3.302, 8.146, 9.257], [9.394, 1.922, 2.725], [4.954, 0.279, 9.783], [1.975, 0.234, 1.149], [9.976, 6.471, 4.675], [7.263, 7.716, 9.896], [4.142, 10.376, 6.381], [10.139, 1.129, 5.936], [4.422, 4.372, 4.096]], "Mg": [[4.844, 8.893, 1.903], [5.769, 7.907, 7.316], [8.139, 3.723, 4.617], [6.788, 10.108, 4.43], [3.705, 1.54, 3.576], [1.409, 10.245, 8.099], [7.605, 2.853, 9.028], [4.564, 6.093, 1.317], [1.281, 3.807, 3.941], [1.829, 5.328, 9.535], [4.653, 7.392, 4.368], [0.02, 7.908, 0.085], [2.637, 2.952, 6.741], [9.504, 5.11, 0.502], [4.797, 4.982, 8.88], [7.581, 0.429, 0.925]], "O": [[3.646, 1.499, 0.215], [1.685, 3.51, 10.123], [1.993, 2.096, 2.216], [5.414, 8.693, 9.189], [8.713, 8.048, 4.052], [7.634, 2.792, 3.076], [9.022, 6.129, 6.641], [5.748, 10.417, 1.083], [2.824, 10.26, 3.109], [7.293, 2.349, 0.436], [1.843, 0.297, 6.096], [3.104, 4.645, 7.704], [6.035, 3.874, 5.309], [10.049, 2.682, 4.469], [1.198, 8.397, 8.919], [3.435, 9.396, 0.426], [8.136, 0.17, 2.851], [4.751, 2.943, 2.613], [9.146, 6.963, 9.467], [3.356, 5.91, 4.861], [3.576, 7.456, 2.508], [7.912, 9.649, 9.866], [4.945, 4.265, 0.33], [6.051, 7.392, 1.046], [6.017, 9.759, 6.612], [5.235, 1.011, 4.847], [3.443, 10.065, 8.268], [6.396, 6.284, 8.507], [3.714, 7.367, 7.464], [0.402, 5.415, 3.201], [5.931, 6.664, 5.784], [9.88, 3.27, 1.358], [1.27, 0.783, 9.74], [3.584, 8.807, 5.253], [6.075, 8.457, 3.483], [10.089, 0.664, 1.269], [6.174, 3.798, 7.907], [2.922, 4.867, 2.345], [6.378, 1.197, 8.455], [9.965, 9.902, 7.239], [7.725, 5.311, 1.295], [5.664, 5.522, 2.952], [0.936, 8.898, 1.437], [0.673, 2.536, 7.092], [8.214, 5.579, 4.169], [9.04, 1.456, 8.763], [2.957, 3.068, 4.747], [0.825, 4.932, 5.664], [0.856, 7.68, 6.063], [0.042, 0.081, 4.161], [7.924, 8.304, 7.677], [9.437, 3.994, 9.218], [8.018, 1.005, 5.999], [8.656, 7.945, 1.421], [4.226, 1.897, 7.037], [3.45, 6.325, 10.078], [0.766, 7.871, 3.597], [8.34, 3.646, 6.561], [0.767, 5.929, 8.043], [0.793, 6.175, 0.583]]}}, "structure_relaxed_by_dft": {"cubic_cell_side_angstrom": 10.424, "positions_angstrom": {"Hf": [[6.538, 3.703, 1.62], [10.383, 2.236, 10.067], [1.782, 9.32, 4.582], [6.099, 2.199, 6.516], [7.301, 6.905, 2.773], [1.77, 6.611, 2.246], [10.093, 4.331, 7.306], [2.368, 6.176, 6.567], [6.996, 5.381, 6.715], [9.641, 9.186, 2.646], [9.911, 7.705, 7.693], [3.182, 3.248, 1.014], [7.911, 10.295, 7.894], [3.291, 8.143, 9.25], [9.379, 1.908, 2.728], [4.949, 0.282, 9.75], [1.986, 0.228, 1.158], [9.97, 6.454, 4.668], [7.246, 7.696, 9.882], [4.116, 10.365, 6.364], [10.129, 1.138, 5.942], [4.413, 4.366, 4.085]], "Mg": [[4.854, 8.877, 1.89], [5.76, 7.901, 7.313], [8.137, 3.698, 4.626], [6.774, 10.121, 4.389], [3.683, 1.544, 3.573], [1.4, 10.241, 8.099], [7.613, 2.861, 9.005], [4.553, 6.082, 1.319], [1.28, 3.796, 3.928], [1.831, 5.32, 9.517], [4.639, 7.395, 4.353], [0.012, 7.892, 0.08], [2.641, 2.959, 6.747], [9.506, 5.086, 0.52], [4.799, 4.981, 8.864], [7.581, 0.425, 0.903]], "O": [[3.639, 1.484, 0.232], [1.685, 3.499, 10.104], [1.985, 2.103, 2.222], [5.406, 8.681, 9.187], [8.705, 8.019, 4.029], [7.618, 2.783, 3.081], [9.02, 6.12, 6.637], [5.749, 10.404, 1.062], [2.793, 10.245, 3.119], [7.33, 2.355, 0.435], [1.832, 0.297, 6.101], [3.099, 4.653, 7.696], [6.025, 3.87, 5.303], [10.036, 2.681, 4.473], [1.193, 8.396, 8.908], [3.438, 9.376, 0.434], [8.12, 0.163, 2.836], [4.75, 2.934, 2.608], [9.132, 6.952, 9.445], [3.345, 5.906, 4.843], [3.58, 7.449, 2.509], [7.909, 9.632, 9.835], [4.943, 4.254, 0.324], [6.039, 7.375, 1.047], [5.99, 9.772, 6.65], [5.201, 1.005, 4.847], [3.435, 10.061, 8.268], [6.394, 6.279, 8.489], [3.71, 7.364, 7.459], [0.411, 5.409, 3.188], [5.907, 6.666, 5.768], [9.874, 3.253, 1.365], [1.272, 0.779, 9.741], [3.562, 8.785, 5.248], [6.071, 8.455, 3.477], [10.081, 0.638, 1.274], [6.166, 3.803, 7.89], [2.935, 4.864, 2.336], [6.383, 1.218, 8.46], [9.943, 9.887, 7.227], [7.728, 5.306, 1.307], [5.668, 5.508, 2.947], [0.947, 8.862, 1.431], [0.68, 2.543, 7.097], [8.2, 5.557, 4.19], [9.04, 1.459, 8.723], [2.956, 3.067, 4.751], [0.827, 4.923, 5.652], [0.855, 7.678, 6.046], [0.024, 0.078, 4.165], [7.9, 8.286, 7.645], [9.431, 3.997, 9.214], [7.995, 1.007, 5.977], [8.64, 7.936, 1.407], [4.215, 1.893, 7.053], [3.439, 6.324, 10.074], [0.759, 7.86, 3.588], [8.339, 3.641, 6.564], [0.777, 5.936, 8.027], [0.792, 6.163, 0.574]]}}, "run_times": ["melt and quench on the learned potential PET-MAD-S 1.6 (with VASP's single points, to correct its pressure), 6 runs (98 to 101 atoms): 3,012 to 11,733 s each on 4 vCPUs (AMD EPYC, Intel Xeon).", "r²SCAN+rVV10 relaxation in VASP, 6 runs (98 to 101 atoms): 212 to 571 s each on 16 vCPUs (AMD EPYC, Intel Xeon).", "r²SCAN response to a field in VASP, 4 runs (98 atoms): 671 to 1,345 s each on 16 vCPUs (AMD EPYC, Intel Xeon).", "r²SCAN+rVV10 force constants in VASP, 4 runs (98 atoms): 523 to 950 s each on 16 vCPUs (AMD EPYC, Intel Xeon).", "r²SCAN+rVV10 elastic constants in VASP, 6 runs (98 to 101 atoms): 807 to 1,344 s each on 16 vCPUs (AMD EPYC, Intel Xeon).", "HSE06 levels in VASP, 4 runs (98 atoms): 149 to 207 s each on 16 vCPUs (AMD EPYC, Intel Xeon).", "r²SCAN optical spectrum in VASP, 4 runs (98 atoms): 466 to 904 s each on 16 vCPUs (AMD EPYC, Intel Xeon)."]}